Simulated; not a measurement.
{"title": "H₂O breaking the Si–O back bond of (*O)₂Si(OH)₂, with a neighbouring group of the surface as the proton's relay, on α-quartz SiO₂(10-10) with 7.6 vicinal silanols per nm² (after 1 H₂O)", "sort": "cleavage of a back bond", "process": "chemical etching, by neutral molecules or atoms in a vacuum, with no ions, light or solvent", "equation": "(*O)₂Si(OH)₂ + H₂O(g) → (*O)Si(OH)₃ + *OH", "notation": "A star marks an atom that is bound to the rest of the solid, a dot a dangling bond, and (g) one molecule or atom in the gas.", "surface": "α-quartz SiO₂(10-10) with 7.6 vicinal silanols per nm². The surface had already been through (*O)₃Si(OH) + H₂O(g) → (*O)₂Si(OH)₂ + *OH. Each earlier step gave the lowest such product that a search found, whatever its barrier.", "molecules": ["H₂O, water"], "series": [{"series": "A molecule breaks one of a surface atom's bonds (the etchant: H₂O; the surface: α-quartz SiO₂(10-10) with 7.6 vicinal silanols per nm²; the site: 1; the bond: to *O (a back bond); the atom's end groups: (OH)₂; the atom's bonds to the solid: 2; the earlier steps: 1 × H₂O)", "what_changes": "the proton's relay", "here": "a group of the surface"}, {"series": "A molecule breaks one of a surface atom's bonds (the etchant: H₂O; the proton's relay: a group of the surface; the atom's end groups: (OH)₂; the atom's bonds to the solid: 2; the earlier steps: 1 × H₂O; the kind of bond: one to the solid)", "what_changes": "the surface and its site, and where an atom has unlike bonds the one that breaks", "here": "α-quartz SiO₂(10-10) with 7.6 vicinal silanols per nm²; site 1; (*O)₂Si(OH)₂; bond to *O (a back bond)"}, {"series": "A molecule breaks one of a surface atom's bonds (the etchant: H₂O; the proton's relay: a group of the surface; the surface: α-quartz SiO₂(10-10) with 7.6 vicinal silanols per nm²; the site: 1; the atom's end groups at first: (OH); the kind of bond: one to the solid; the earlier steps' gas: H₂O)", "what_changes": "the number of earlier steps on that atom", "here": "1, (*O)₂Si(OH)₂, bond to *O (a back bond)"}], "method": {"slab": "The slab was cut from the bulk crystal, with six planes of Si. Its lowest layers are held at the bulk's places, and their cut bonds are capped with OH. Its top was annealed with the learned potential PET-MAD-S 1.6, and r²SCAN+rVV10 then chose among several forms. For this record DFT relaxed all but the 50 held atoms of the slab's 123 (Si₃₀H₂₂O₇₁), in a periodic cell of 11.12 by 11.80 Å at 85° (1.31 nm²) that is 25 Å high. The cell's sides and the held atoms' places were set beforehand, with our DFT code, another plane-wave PAW code.", "dft": "Plane-wave PAW DFT in VASP 6.6.1, with a cutoff of 500 eV, the Γ point alone, Gaussian smearing of 0.01 eV and a dipole correction. Each gas is one molecule in a box, at the same cutoff. The PAW datasets are VASP's H_GW, O_GW_new and Si, whose projectors are applied in real space on slabs. Structures were converged on r²SCAN+rVV10's own forces, to 0.03 eV/Å unless a doubt says otherwise, by our optimiser, in which a learned potential only chooses the next point. Each energy is then a single point from a fresh start, with its total moment held at a whole number. Where a closed shell on a slab had orbitals that polarise easily, or a narrow gap, a start with opposed moments was tried too, and a triplet if that won, if the gap was narrow or, in r²SCAN+rVV10, if one atom had filled and empty levels close together. A molecule with a small gap was tried at other total moments. Other methods began from r²SCAN+rVV10's moments, and on a slab kept an open shell's total. The lowest state is given, and that search can miss a lower one. The values in HSE06-D3(BJ), rev-vdW-DF2 and RPBE are such single points on r²SCAN+rVV10's structures, and not those methods' own minima or saddles. RPBE has no dispersion term, so can put a state that dispersion binds, as it does a large adsorbed molecule, far too high. Short launches in RPBE start each run, seed its spins, and print the charges of r²SCAN+rVV10's orbitals, which they then hold still. Their energies and forces, of which VASP can warn, aren't used. HSE06's exact exchange is on VASP's coarser grid (PRECFOCK = Fast), which by an estimate puts about 1% of such cases off by 0.02 to 0.05 eV, or over 10% of a small value.", "search": "Paths were searched with the potential PET-MAD (PET-MAD-S 1.6, learned from r²SCAN without spin), with D3(BJ) added. From 6 choices of reacting atoms it relaxed 179 poses with the bonds half made, tried to climb from 26 of them to saddles, and drove the bonds from 16 other starts, and found 33 paths, repeats included. 5 of the lowest paths were then tried in DFT. The record gives one that runs downhill from the gas if there is one, and otherwise the lowest, preferring those without side reactions. Each saddle has a negative curvature in DFT, and was followed down on both sides. A lower path, or another reaction altogether, may exist. Any barrier between the gas and the path's start wasn't searched for in DFT. Beside those counts, a second search from 39 new starts, with another learned potential, offered DFT two further paths. The path that is given came from it. The lowest product was also sought by a second search, from new starts. Paths were only sought at the bonds that have a relay nearby, but products at any of the site's like bonds.", "clusters": "A value “on a cluster” is the slab's in HSE06-D3(BJ), plus the named method's less HSE06-D3(BJ)'s on H12O6Si3, which is cut from each structure around the reacting atoms, with H on its 7 cut bonds. A gas is its own cluster. Those runs are PySCF's, all-electron and scalar-relativistic (X2C), with density fitting and no counterpoise correction. The functionals are in x2c-TZVPPall with added diffuse functions, and the VV10 and rVV10 terms are evaluated on densities that were converged without them. CCSD(T) is on restricted Hartree–Fock orbitals in x2c-TZVPPall, with a frozen core, and without the empty natural orbitals that MP2 and HSE06 hardly fill. MP2 adds those orbitals and the step to x2c-QZVPPall with diffuse functions, without extrapolating. Whatever the cluster leaves out, such as most of a molecule's binding by dispersion, stays the hybrid's. As a test of the cut, the change from r²SCAN+rVV10 to HSE06-D3(BJ) in the barrier differs by 0.02 eV between cluster and slab, or 1% of that value. In six steps of deposition, ωB97M-V's values on a cluster lay a mean 0.07 eV (6%) from its values on the whole slab in our DFT code, mostly binding more, and 0.19 eV (25%) for one adsorption.", "zero_point_terms": "They are harmonic, from the vibrations of 14 atoms at and around the reacting bonds, with all the others held. DFT's are from central differences of 0.03 Å, which soften the turning of an X–H, so that a free H₂'s or HF's reads up to about 200i cm⁻¹. "}, "known_errors": ["Where 17 saddles from the same search were set against experiments, mostly for small molecules on silicon and metals, r²SCAN+rVV10's energy from the gas was off by 0.38 eV on average (70% of their mean size), and too low in 16. Against seven measured activation energies of eliminations from silanes, halodisilanes and germanes in the gas, r²SCAN+rVV10 with zero-point terms was off by 0.18 eV on average (8%), and missed our mark on the changes between like reactions (0.28 eV off, or about 100% of their mean size). On those molecules ωB97M-V (7%) and CCSD(T) (5%) met our marks. The highest step of one atom's removal didn't predict the measured activation energies of eight whole etches of Si and SiO₂, and missed our mark. Three of those, all by halogens or their atoms, had a stage for which no path to a stable product was found, and the other five were off by 0.8 eV on average (about 80%). These checks, and any counts of repeated searches, are from calculations in our DFT code, another code. The quickest 26 of 28 steps that were searched afresh in both codes had the same sort of outcome, though in one a search found only a part of the path. Their r²SCAN+rVV10 barriers and other energies differed by a mean 0.018 eV (under 2%), and by at most 0.05 eV but for two reaction energies (0.13 and 0.28 eV), whose searches probably found different products. The other 2 weren't compared.", "In a random 44 steps with a whole barrier, a harder search from another seed moved that by a mean 0.04 eV (3%), and lowered no highest saddle by over 0.05 eV, but in two it found only a barrier 0.3 or 0.5 eV (5 or 48%) higher. Of eight with a partial or stray path, it lowered one by 1.05 eV (75% of those barriers' mean). Of 11 with no barrier, it gave a saddle in one. ", "Energies are electronic ones, extrapolated to no smearing, with no zero-point, thermal or entropy terms and no spin–orbit coupling. They hold for this slab and coverage, and the slab's size wasn't varied for this case.", "A surface that earlier steps prepared may not be in its lowest form. "], "doubts": ["Some of these results are doubtful; see the notes after them."], "reacting_bonds": {"mechanism_searched": "The reacting Si atom gains OH, and the O atom from which it parts gains H. The proton goes by way of a neighbouring group of the surface, which takes it and gives up one of its own.", "site_and_mechanism": "by a relay", "bonds_to_form": ["Si71–O124", "O103–H125", "O77–H108"], "bonds_to_break": ["O124–H125", "O103–H108", "Si71–O77"]}, "outcome": "One saddle was found on the path.", "values": [{"quantity": "barrier", "definition": "The energy of the saddle less that of the adsorbed complex. The path itself starts 0.90 eV above the latter, and no barrier between those two was calculated.", "eV": {"r²SCAN+rVV10": 1.63, "CCSD(T) on a cluster": 1.86, "HSE06-D3(BJ)": 1.79, "rev-vdW-DF2": 1.5, "RPBE": 1.88, "ωB97M-V on a cluster": 1.79}, "agreement": "The slab's 3 methods with dispersion span 0.29 eV, or 18% of r²SCAN+rVV10's value.", "zero_point_term_to_add_eV": {"r²SCAN+rVV10": -0.1}}, {"quantity": "saddle's energy from the gas", "definition": "The energy of the saddle less that of the reactants apart. It's negative where the saddle lies below the gas's level.", "eV": {"r²SCAN+rVV10": 0.95, "CCSD(T) on a cluster": 1.27, "HSE06-D3(BJ)": 1.14, "rev-vdW-DF2": 0.87, "RPBE": 1.55, "ωB97M-V on a cluster": 1.2}, "agreement": "The slab's 3 methods with dispersion agree on the sign, and span 0.27 eV, or 28% of r²SCAN+rVV10's value. RPBE, without dispersion, has the same sign as r²SCAN+rVV10.", "zero_point_term_to_add_eV": {"r²SCAN+rVV10": 0.0}}, {"quantity": "reverse barrier", "definition": "The energy of the saddle less that of the path's end.", "eV": {"r²SCAN+rVV10": 0.97, "CCSD(T) on a cluster": 1.18, "HSE06-D3(BJ)": 1.05, "rev-vdW-DF2": 0.86, "RPBE": 1.23, "ωB97M-V on a cluster": 1.14}, "agreement": "The slab's 3 methods with dispersion span 0.19 eV, or 20% of r²SCAN+rVV10's value.", "zero_point_term_to_add_eV": {"r²SCAN+rVV10": -0.08}}, {"quantity": "adsorption energy", "definition": "The energy of the adsorbed complex less that of the reactants apart. It's negative where the gas binds, before it reacts. Only places near the reacting sites were searched.", "eV": {"r²SCAN+rVV10": -0.68, "CCSD(T) on a cluster": -0.59, "HSE06-D3(BJ)": -0.65, "rev-vdW-DF2": -0.63, "RPBE": -0.32, "ωB97M-V on a cluster": -0.6}, "agreement": "The slab's 3 methods with dispersion agree on the sign, and span 0.05 eV, or 7% of r²SCAN+rVV10's value. RPBE, without dispersion, has the same sign as r²SCAN+rVV10.", "zero_point_term_to_add_eV": {"r²SCAN+rVV10": 0.11}}, {"quantity": "reaction energy", "definition": "The energy of the path's end less that of the reactants apart. It's negative where the step releases energy. The product is the minimum in which this path ends, and may not be the lowest.", "eV": {"r²SCAN+rVV10": -0.02, "CCSD(T) on a cluster": 0.1, "HSE06-D3(BJ)": 0.09, "rev-vdW-DF2": 0.02, "RPBE": 0.32, "ωB97M-V on a cluster": 0.06}, "agreement": "The slab's 3 methods with dispersion lie on both sides of zero, and span 0.11 eV.", "zero_point_term_to_add_eV": {"r²SCAN+rVV10": 0.08}}, {"quantity": "reaction energy to the lowest product found", "definition": "The same equation's energy, to the lowest product of a separate search over sites and conformers, which a learned potential proposed and DFT relaxed. No path to that product was calculated. This case's series take this value. Its route or site: by a relay. In it O65 is bonded to H107 and Si70; Si71 is bonded to O124, O121, O77 and O111; O102 is bonded to H125 and Si67; H107 is bonded to O65; O124 is bonded to H126 and Si71; H125 is bonded to O102.", "eV": {"r²SCAN+rVV10": -0.37, "HSE06-D3(BJ)": -0.31, "rev-vdW-DF2": -0.31, "RPBE": 0.07}, "agreement": "The slab's 3 methods with dispersion agree on the sign, and span 0.06 eV, or 16% of r²SCAN+rVV10's value. RPBE, without dispersion, has the opposite sign to r²SCAN+rVV10."}], "rate_constants": {"about": "log₁₀ of rates in s⁻¹ over one saddle at one site, by harmonic transition-state theory. Each takes its method's energies, and r²SCAN+rVV10's quantum vibrations of the atoms that the zero-point terms cover, with those under 50 cm⁻¹ raised to that. The spread is that of the methods with dispersion. It isn't the whole error, since tunnelling, other paths, anharmonic motion and the other atoms' entropy are left out. None is given where a barrier is too low for the theory, or from a molecule that the method binds by under 3kT. They haven't been checked against measurements, and aren't rates of growth or etching.", "tables": [{"of": "From the gas over the saddle. It's for a free site and an ideal gas at 1 Torr, and holds while adsorbed molecules mostly desorb again. None is given where they would mostly fill the site.", "rates": [{"celsius": 25, "log10_per_second": {"r²SCAN+rVV10": -14.2, "CCSD(T) on a cluster": -19.8, "HSE06-D3(BJ)": -17.5, "rev-vdW-DF2": -13.0, "RPBE": -24.5, "ωB97M-V on a cluster": -18.5}, "spread_in_decades": 6.8}, {"celsius": 250, "log10_per_second": {"r²SCAN+rVV10": -7.8, "CCSD(T) on a cluster": -10.9, "HSE06-D3(BJ)": -9.7, "rev-vdW-DF2": -7.1, "RPBE": -13.6, "ωB97M-V on a cluster": -10.2}, "spread_in_decades": 3.8}, {"celsius": 600, "log10_per_second": {"r²SCAN+rVV10": -4.3, "CCSD(T) on a cluster": -6.2, "HSE06-D3(BJ)": -5.4, "rev-vdW-DF2": -3.8, "RPBE": -7.8, "ωB97M-V on a cluster": -5.7}, "spread_in_decades": 2.4}]}, {"of": "From the adsorbed complex over the saddle. The molecule can desorb instead, so this doesn't rank gases by how readily they react.", "rates": [{"celsius": 25, "log10_per_second": {"r²SCAN+rVV10": -14.0, "CCSD(T) on a cluster": -18.0, "HSE06-D3(BJ)": -16.9, "rev-vdW-DF2": -11.9, "RPBE": -18.3, "ωB97M-V on a cluster": -16.9}, "spread_in_decades": 6.1}, {"celsius": 250, "log10_per_second": {"r²SCAN+rVV10": -3.1, "CCSD(T) on a cluster": -5.4, "HSE06-D3(BJ)": -4.8, "rev-vdW-DF2": -1.9, "RPBE": -5.6, "ωB97M-V on a cluster": -4.8}, "spread_in_decades": 3.5}, {"celsius": 600, "log10_per_second": {"r²SCAN+rVV10": 2.6, "CCSD(T) on a cluster": 1.3, "HSE06-D3(BJ)": 1.7, "rev-vdW-DF2": 3.4, "RPBE": null, "ωB97M-V on a cluster": 1.7}, "spread_in_decades": 2.1}]}, {"of": "Backwards from the path's end over the saddle.", "rates": [{"celsius": 25, "log10_per_second": {"r²SCAN+rVV10": -3.3, "CCSD(T) on a cluster": -6.9, "HSE06-D3(BJ)": -4.8, "rev-vdW-DF2": -1.4, "RPBE": -7.7, "ωB97M-V on a cluster": -6.3}, "spread_in_decades": 5.5}, {"celsius": 250, "log10_per_second": {"r²SCAN+rVV10": 2.9, "CCSD(T) on a cluster": 0.9, "HSE06-D3(BJ)": 2.0, "rev-vdW-DF2": 4.0, "RPBE": 0.4, "ωB97M-V on a cluster": 1.2}, "spread_in_decades": 3.1}, {"celsius": 600, "log10_per_second": {"r²SCAN+rVV10": 6.1, "CCSD(T) on a cluster": 4.9, "HSE06-D3(BJ)": 5.6, "rev-vdW-DF2": 6.8, "RPBE": 4.6, "ωB97M-V on a cluster": 5.1}, "spread_in_decades": 1.9}]}]}, "states": {"about": "All of these are r²SCAN+rVV10's, unless a key names another method. An atom's number is its place in the cell, and a bonded neighbour is any atom within about 1.3 times the sum of the covalent radii, which at a saddle can be a mere contact. Energies count from the surface before the step, with any arriving gas far away. An imaginary wavenumber is from DFT's curvature along a direction that the optimiser's model gave, so its size is roughly a lower limit. Stiff vibrations are the harmonic ones above 1300 cm⁻¹, of the atoms around the reacting bonds alone. A slab's gap and edges are those of the whole thin slab at its k-points, surface states and underside included, so they aren't the material's own. Where a molecule has no bound empty level, its LUMO is a state of its box. The dipole is the whole cell's, and is positive where its positive end is on top. Bader's charges are from VASP's smooth valence density, in basins that critic2 found, and in tests lay up to 0.23 e from those of our DFT code (about 6% of Si's, and 10% of H's). ", "in_order": [{"state": "the surface before the step", "is": "a minimum", "lengths_Å": {"O77–H108": 2.72, "O103–H108": 0.97, "Si71–O77": 1.63}, "stiff_vibrations_per_cm": [3521, 3647, 3684], "bonded_neighbours_Å": {"Si71": "O121 1.61, O77 1.63, O65 1.63, O111 1.64", "O77": "Si67 1.61, Si71 1.63", "O103": "H108 0.97, Si68 1.64", "H108": "O103 0.97"}, "bader_charges_e": {"Si71": 3.23, "O77": -1.63, "O103": -1.49, "H108": 0.7}, "gap_eV": {"r²SCAN+rVV10": 6.34, "HSE06-D3(BJ)": 7.45}, "band_edges_from_the_vacuum_eV": {"r²SCAN+rVV10": {"highest_filled": -8.52, "lowest_empty": -2.19}, "HSE06-D3(BJ)": {"highest_filled": -9.45, "lowest_empty": -2.0}}, "dipole_e_Å": -0.34, "angles_deg": {"Si71–O77–Si67": 128}}, {"state": "the arriving gas", "is": "a molecule of H₂O", "lengths_Å": {"O124–H125": 0.96}, "stiff_vibrations_per_cm": [1629, 3778, 3882], "bonded_neighbours_Å": {"O124": "H125 0.96, H126 0.96", "H125": "O124 0.96"}, "bader_charges_e": {"O124": -1.25, "H125": 0.62}, "homo_lumo_gap_eV": {"r²SCAN+rVV10": 7.19, "HSE06-D3(BJ)": 7.95}}, {"state": "the adsorbed complex", "is": "a minimum off the path, the lowest that was found with the gas whole, which may lie at another site", "energy_eV": -0.68, "lengths_Å": {"O124–H125": 0.96, "O124–H108": 1.57, "H126–O121": 1.8}, "stiff_vibrations_per_cm": [1649, 2899, 3474, 3533, 3618, 3825], "bonded_neighbours_Å": {"H108": "O103 1.01", "O121": "H123 0.98, Si71 1.62", "O124": "H125 0.96, H126 0.98", "H125": "O124 0.96", "H126": "O124 0.98"}, "bader_charges_e": {"H108": 0.7, "O121": -1.5, "O124": -1.3, "H125": 0.65, "H126": 0.68, "sum over the atoms from the gas": 0.03}, "gap_eV": {"r²SCAN+rVV10": 6.33, "HSE06-D3(BJ)": 7.44}, "dipole_e_Å": -0.25}, {"state": "the path's start", "is": "a minimum", "energy_eV": 0.22, "lengths_Å": {"Si71–O124": 1.9, "O103–H125": 2.95, "O77–H108": 2.86, "O124–H125": 1.02, "O103–H108": 0.97, "Si71–O77": 1.71}}, {"state": "the saddle", "is": "a saddle", "energy_eV": 0.95, "lengths_Å": {"Si71–O124": 1.76, "O103–H125": 1.56, "O77–H108": 1.21, "O124–H125": 1.02, "O103–H108": 1.28, "Si71–O77": 1.9}, "angles_deg": {"H125–O124–Si71": 122, "O77–Si71–O124": 83, "O124–H125–O103": 160, "H108–O103–H125": 71, "O103–H108–O77": 166, "Si71–O77–H108": 115}, "imaginary_wavenumber_per_cm": 925, "stiff_vibrations_per_cm": [1549, 1747, 2747, 3031, 3785, 3787], "bonded_neighbours_Å": {"Si71": "O111 1.66, O121 1.68, O65 1.69, O124 1.76, O77 1.90", "O77": "H108 1.21, Si67 1.67, Si71 1.90", "O103": "Si68 1.63", "H108": "O77 1.21", "O124": "H126 1.00, H125 1.02, Si71 1.76", "H125": "O124 1.02"}, "bader_charges_e": {"Si71": 3.24, "O77": -1.54, "O103": -1.5, "H108": 0.65, "O124": -1.47, "H125": 0.71, "sum over the atoms from the gas": -0.03}, "gap_eV": {"r²SCAN+rVV10": 5.95, "HSE06-D3(BJ)": 7.11}, "dipole_e_Å": -0.11}, {"state": "the path's end", "is": "a minimum", "energy_eV": -0.02, "lengths_Å": {"Si71–O124": 1.63, "O103–H125": 0.98, "O77–H108": 0.98, "O124–H125": 2.06, "O103–H108": 3.25, "Si71–O77": 2.87}, "stiff_vibrations_per_cm": [3419, 3489, 3539, 3811, 3835], "bonded_neighbours_Å": {"Si71": "O124 1.63, O121 1.63, O111 1.64, O65 1.66", "O77": "H108 0.98, Si67 1.61", "O103": "H125 0.98, Si68 1.63", "H108": "O77 0.98", "O124": "H126 0.98, Si71 1.63", "H125": "O103 0.98"}, "bader_charges_e": {"Si71": 3.22, "O77": -1.53, "O103": -1.5, "H108": 0.71, "O124": -1.51, "H125": 0.71, "sum over the atoms from the gas": -0.09}, "gap_eV": {"r²SCAN+rVV10": 6.0, "HSE06-D3(BJ)": 7.13}, "dipole_e_Å": -0.24}]}, "structures": {"about": "Positions in Å of the reacting groups and the atoms that hold them, with the vacuum along +z. The minima and saddles are r²SCAN+rVV10's. The slab is periodic in its plane, so two bonded atoms may be printed a cell apart.", "the path's start": "O65 2.45 9.16 13.75; Si67 5.20 7.31 13.59; Si68 7.87 11.97 13.55; Si71 3.48 9.31 15.06; O77 4.84 8.76 14.18; O103 7.36 11.01 14.77; H108 6.42 11.00 15.00; O111 3.61 8.02 16.12; O121 2.49 10.12 16.17; O124 4.39 10.96 14.86; H125 4.56 11.02 13.86; H126 3.86 11.76 15.09", "the saddle": "O65 2.67 9.34 13.67; Si67 5.34 7.43 13.52; Si68 7.72 11.78 13.44; Si71 3.59 9.60 15.06; O77 5.11 8.97 14.10; O103 6.91 10.65 14.31; H108 6.05 9.74 14.07; O111 3.85 8.34 16.10; O121 2.42 10.32 16.03; O124 4.59 11.05 15.26; H125 5.54 11.11 14.89; H126 4.08 11.91 15.18", "the path's end": "O65 2.38 9.22 14.11; Si67 5.33 7.31 13.39; Si68 7.78 11.97 13.58; Si71 3.10 9.69 15.53; O77 5.23 8.86 13.79; O103 7.21 10.99 14.76; H108 4.74 9.52 13.26; O111 3.78 8.37 16.23; O121 1.98 10.18 16.60; O124 4.23 10.84 15.30; H125 6.25 10.91 14.90; H126 3.86 11.74 15.17"}, "notes_on_the_results": {"doubts": ["The path's start lies 0.90 eV above the adsorbed complex. No path up to it was converged, so a higher saddle may lie there."]}, "run_times": ["search for the lowest product with the learned potential PET-MAD and D3(BJ), 3 runs (123 to 126 atoms): 444 to 797 s each on 16 vCPUs (AMD EPYC, Intel Xeon).", "relaxations with the learned potential PET-MAD and D3(BJ) (123 atoms): 794 s on 8 vCPUs (AMD EPYC).", "search for the step's paths with the learned potential PET-MAD and D3(BJ) (126 atoms): 6,452 s on 16 vCPUs (AMD EPYC).", "starts for a second search with the learned potential PET-MAD and D3(BJ) (126 atoms): 710 s on 8 vCPUs (AMD EPYC).", "searches for saddles and their ends with a learned potential, and not DFT (126 atoms): 133 s on one shared H100.", "single points on a second search's paths with the learned potential PET-MAD and D3(BJ) (126 atoms): 226 s on 4 vCPUs (AMD EPYC).", "first guesses at the step's saddles with the learned potential PET-MAD and D3(BJ) (126 atoms): 547 s on 16 vCPUs (AMD EPYC).", "relaxations with a learned potential, and not DFT (126 atoms): 84 s on one shared H100.", "checks of the proposed structures with the learned potential PET-MAD and D3(BJ) (126 atoms): 29 s on 8 vCPUs (Intel Xeon).", "single points of a molecule or a capped cluster in HSE06-D3(BJ), ωB97M-V, r²SCAN+rVV10, in a triple-zeta basis, in PySCF, 5 runs (3 to 21 atoms): 12 to 226 s each on 8 vCPUs (AMD EPYC).", "CCSD(T) of a molecule or a capped cluster in a triple-zeta basis, with MP2 in a quadruple-zeta one, in PySCF, 4 runs (18 to 21 atoms): 395 to 1,951 s each on 16 vCPUs (AMD EPYC).", "CCSD(T) of a molecule or a capped cluster in a triple-zeta basis, with MP2 in a quadruple-zeta one, in PySCF (3 atoms): 6 s on 8 vCPUs (AMD EPYC)."]}